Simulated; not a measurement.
{"formula": "CoP3", "space_group": "Im-3", "property": "point defect", "of": {"defect": "Se on P's site"}, "method": {"name": "HSE06 supercell at one k-point, with the atoms held where r²SCAN left them after a search in PBEsol, and corrected for its size", "program": "VASP 6.6.1, with our DFT code for the band gap and the permittivities, our DFT code for the step to the valence-band top, and pydefect 0.10.1 for the correction", "known_error": "Twenty donors' levels were 0.13 eV from measured ones on average, but the eight deeper than 0.1 eV were 0.3 off and the worst 1.2; those tests had no host whose gap r²SCAN closes. Any check of this hybrid's levels against measurement, here or in the notes, used r²SCAN's step from the supercell's highest filled level to the valence-band top. None was repeated with the hybrid's own step, which is used here. That step is calculated in our DFT code, and is taken to be the same in VASP."}, "notes": ["Only the nearest neighbours are listed, so longer bonds may be left out."], "caution": "The crystal's structure or ground state is in some doubt; see the notes after the results.", "values": {"host_band_gap_eV": 0.19, "stable_charges": [1, -1], "further_charges_may_be_stable": true, "transition_levels": [{"charges": "+1/-1", "above_valence_band_eV": 0.1, "below_conduction_band_eV": 0.1}]}, "structure": {"cell": {"a": 7.69}, "sites": [["Co", "8c", 0.25, 0.25, 0.25], ["P", "24g", 0, 0.1455, 0.3478]], "relaxed_in": "r²SCAN", "starting_structure": "a measured one from the Crystallography Open Database"}, "ground_state": {"method": "r²SCAN", "program": "our DFT code", "energy_above_hull_meV_per_atom": 0, "magnetic_order": "none"}, "notes_on_the_results": {"notes": ["Charges from +1 to −1 were calculated, in a supercell of 64 atoms whose images lie 10.9 Å apart. There, at one mean-value k-point, away from Γ, VASP relaxed eleven defect structures with PBEsol, and then, with r²SCAN, the best at each charge that the defect held. A relaxation stops, often at its first step in the second functional, once it is predicted to gain under 4 meV more in the first or 8 meV in the second, and that gain is counted. One that runs out of steps may have up to 50 meV left. The size correction (after Kumagai and Oba) uses a static permittivity of 16.8, from our DFT code's perturbation theory with r²SCAN. That functional gives this crystal next to no gap, so the permittivity is a rough one, from a coarse k-mesh that avoids the points of high symmetry, and with the response to a field in HSE06.", "VASP then ran HSE06 on two of the defect's structures and on the perfect cell, with the atoms held. Those are the states that were stable in r²SCAN or might become so, and the hybrid hasn't tested any other charge. The valence-band top is the perfect cell's highest level, moved by HSE06's own step from its k-point to the true top, and the gap of 0.2 eV is HSE06's by our DFT code. The step from the perfect cell's highest filled level to the valence-band top is 1.17 eV, by two HSE06 runs in our DFT code on r²SCAN's structures: the perfect supercell at its one k-point, and the crystal's own cell on a k-mesh. Having only one k-point shifts that level, usually downwards through the exact exchange, and counting the step from it cancels that error.", "As the Fermi level rises through the gap, the defect's charge goes from +1 to −1. (+1/−1) lies 0.10 eV above the valence-band top and 0.10 eV below the conduction-band bottom. It takes more than one electron at once, but there the charge 0 lies 0.07 eV higher by a hydrogen-like estimate, so near that a negative U isn't shown.", "Counting from the valence-band top, the study from r²SCAN's energies, in the same gap, has (+1/−1) at 0.12 eV.", "At a charge of +1, it has 2 Co at 2.26 Å and 2 P at 2.33 to 2.48 Å, where P had 2 Co at 2.22 Å and 2 P at 2.24 to 2.34 Å. At a charge of −1, it has 1 P at 2.26 Å and 2 Co at 2.28 Å, where P had 2 Co at 2.22 Å and 2 P at 2.24 to 2.34 Å (of which 1 P is now 3.24 Å away), and one P atom has moved 0.9 Å away from the defect's site.", "At a charge of −1 the extra electrons spread widely from each of the search's usual starting structures that settled in PBEsol, whose conduction band lies too low. So four distorted starting structures were relaxed again at a k-point where that band lies 0.24 eV higher. The lowest structure that kept those electrons localised was relaxed in r²SCAN at the usual k-point, and kept them there too.", "The level (+1/−1) lies so near the valence-band top that the charge +1 may not be stable. The level (+1/−1) lies so near the conduction-band bottom that the charge −1 may not be stable. HSE06 may make the gap of a non-magnetic compound of Co far too wide, as it does pyrite's by over 1 eV, so levels may lie nearer one edge or both than is given.", "At least one of VASP's SCFs in the hybrid diverged. Our script discards such an SCF and tries again, with gentler mixing or else by direct minimisation (ALGO = All), which the inputs here may not show. A retry can fail too, or end in an electronic state that isn't the lowest.", "The remaining notes are on the crystal's structure and ground state.", "The ground state's bands, in r²SCAN, touch or overlap only slightly, and that functional can close a real gap."]}, "run_times": {"this_property": ["Our DFT code, r²SCAN single point (16 atoms, 4×4×4 k-mesh): 7 s on 4 vCPUs (AMD EPYC).", "Our DFT code, HSE06 single point with band energies, 2 runs (16 atoms, 4×4×4 k-mesh): 35 s (bands at 1 k-point) and 47 s (bands at 2 k-points) on 16 vCPUs (AMD EPYC).", "Our DFT code, r²SCAN single point with band energies (16 atoms, 5×5×5 k-mesh, bands at 4 k-points): 6 s on 4 vCPUs (AMD EPYC).", "Our DFT code, r²SCAN DFPT permittivity and Born charges with their ground state (16 atoms, 32 k-points): 5.9 min on 4 vCPUs (AMD EPYC).", "Our DFT code, HSE06 DFPT permittivity and Born charges with their ground state (16 atoms, 32 k-points): 19 min on 16 vCPUs (AMD EPYC).", "Our DFT code, r²SCAN DFPT Γ-point phonons with their ground state (16 atoms, 32 k-points): 17 min on 16 vCPUs (AMD EPYC).", "pydefect, finite-size charge corrections, 13 runs: 2 to 3 s each on 4 vCPUs, summing to 35 s.", "Our DFT code, HSE06 single point of the perfect supercell for the step to the valence-band top (64 atoms, 1 k-point): 62 s on 16 vCPUs (Intel Xeon).", "Our DFT code, HSE06 single point with band edges for the step to the valence-band top (16 atoms, 125 k-points): 80 s on 16 vCPUs (Intel Xeon).", "Its runs, timed or not, include those on the perfect crystal, and the semilocal search for the defect's structures."]}}